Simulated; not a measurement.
{"formula": "BaAu2SbSe4", "space_group": "I222", "property": "Bader charges", "method": {"name": "r²SCAN+rVV10, with Bader's analysis of the density", "program": "our DFT code", "known_error": "In our tests on over 100 crystals, our DFT code's and VASP's mean charges of an element differed by 0.01 e in the median, and by about 0.3 e at most, in perchlorates, where our DFT code's match a calculation with all the electrons."}, "notes": ["A Bader charge is not an oxidation state: in a salt it's usually smaller, and in an alloy it also counts how the atoms share the space.", "Our own script averages the atoms' charges, and gives any maximum of the density on a bond between two like atoms of a non-metal or metalloid to those atoms.", "Electrons between the atoms, as in an electride, count as an atom's unless the density has a maximum there.", "The values leave out spin–orbit coupling."], "caution": "The crystal's structure or ground state is in some doubt; see the notes after the results.", "structure": {"cell": {"a": 6.837, "b": 8.07, "c": 8.426}, "sites": [["Ba", "2a", 0, 0, 0], ["Au", "4j", 0, 0.5, 0.1752], ["Sb", "2c", 0, 0, 0.5], ["Se", "8k", 0.2205, 0.189, 0.3133]], "relaxed_in": "r²SCAN+rVV10", "starting_structure": "a calculated one from the Alexandria database"}, "values": {"mean_charges_e": {"Ba": 1.52, "Au": -0.05, "Sb": 1.02, "Se": -0.61}, "mean_basin_volumes_Å3": {"Ba": 28.9, "Au": 27.2, "Sb": 23.8, "Se": 31.2}}, "ground_state": {"method": "r²SCAN+rVV10", "program": "our DFT code", "energy_above_hull_meV_per_atom": 120, "magnetic_order": "ferromagnetic", "kind_of_order_is_decided_in_this_method": false}, "notes_on_the_results": {"notes": ["The remaining notes are on the crystal's structure and ground state.", "The magnetic order is undecided, since no order with opposed spins was tried. DFT often gives a metal weak moments that the real one lacks, so this one's may not be real.", "Spin–orbit coupling takes the ground state's density of states at the Fermi level from 0.32 to 0.66 per eV per atom. So large a change may come from a sharp peak, and is then unreliable."]}, "run_times": {"this_property": ["Our DFT code, r²SCAN+rVV10 single point with Bader charges (8 atoms, 360 k-points, spin-polarised): 66 s on 16 vCPUs (AMD EPYC)."]}}